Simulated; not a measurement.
{"formula": "Zn2Sn2Sb3P", "space_group": "C2", "property": "Seebeck coefficient against doping and temperature", "of": {"carriers": "holes"}, "method": {"name": "Boltzmann equation at a constant relaxation time, on HSE06's bands with spin–orbit coupling, as our own script fitted them to its levels and r²SCAN's", "program": "The DFT code and BoltzTraP2 26.3.1", "known_error": "In our tests on 16 doped crystals with gaps under 1 eV in r²SCAN, it missed 66 measured coefficients by 20 μV/K in the median, and nine in ten by under 70."}, "notes": ["Each mass is that of one parabolic band with as many holes and the same conductivity or Seebeck coefficient. Those are of the holes alone, and count the undoped crystal's own among them.", "The values without an axis are for grains of all orientations side by side. In so low a symmetry the axes are the conductivity's principal ones, which are found anew at each doping and temperature.", "While one sign of carrier conducts, the coefficient depends on how the relaxation time changes with energy, and not on its length. The second set of values has scattering in proportion to the density of states, which in doped crystals missed measurements by more, nearly always falling short, and sometimes had the wrong sign.", "Doping only moves the Fermi level in the static crystal's bands, which is crude at 10²¹ per cm³. Phonon drag and polarons are left out, and whether the crystal can be so doped or so heated isn't calculated.", "The remaining notes are on the crystal's structure and ground state.", "The ground state's two gaps alone don't show whether spin–orbit coupling has inverted the bands.", "With spin–orbit coupling a gap in r²SCAN+rVV10 is usually too narrow, unless the bands are inverted, so it needn't be nearer the real one than the gap without."], "caution": "Some of these results are doubtful; see the notes after them.", "values": {"net_doping_per_cm3": [1e+18, 1e+19, 1e+20, 1e+21], "seebeck_coefficient_microvolt_per_K": {"300 K": [327, 159, 69, null], "600 K": [448, 269, 132, null], "900 K": [128, 336, 185, null]}, "seebeck_coefficient_with_scattering_by_density_of_states_microvolt_per_K": {"300 K": [238, 85, 18, null], "600 K": [346, 169, 49, null], "900 K": [63, 224, 87, null]}, "seebeck_coefficient_by_axis_microvolt_per_K": {"best conducting": {"300 K": [322, 149, 61, null], "600 K": [435, 252, 119, null], "900 K": [186, 321, 171, null]}, "second": {"300 K": [326, 171, 73, null], "600 K": [460, 282, 139, null], "900 K": [104, 347, 193, null]}, "third": {"300 K": [362, 194, 86, null], "600 K": [486, 312, 155, null], "900 K": [19, 367, 211, null]}}, "conductivity_over_relaxation_time_1e18_per_ohm_m_s": {"300 K": [0.13, 1.1, 7.9, null], "600 K": [0.099, 0.94, 7.6, null], "900 K": [0.19, 0.83, 7.3, null]}, "conductivity_over_relaxation_time_by_axis_1e18_per_ohm_m_s": {"best conducting": {"300 K": [0.25, 2.2, 12, null], "600 K": [0.18, 1.6, 12, null], "900 K": [0.28, 1.3, 11, null]}, "second": {"300 K": [0.1, 0.9, 7.4, null], "600 K": [0.085, 0.81, 7.2, null], "900 K": [0.18, 0.76, 7.0, null]}, "third": {"300 K": [0.035, 0.36, 4.0, null], "600 K": [0.038, 0.38, 4.0, null], "900 K": [0.11, 0.4, 4.0, null]}}, "undoped_seebeck_coefficient_microvolt_per_K": {"300 K": -242, "600 K": -159, "900 K": -124}, "undoped_seebeck_coefficient_with_scattering_by_density_of_states_microvolt_per_K": {"300 K": -265, "600 K": -167, "900 K": -126}, "undoped_seebeck_coefficient_by_axis_microvolt_per_K": {"best conducting": {"300 K": 15, "600 K": -41, "900 K": -52}, "second": {"300 K": -366, "600 K": -212, "900 K": -153}, "third": {"300 K": -713, "600 K": -352, "900 K": -231}}, "undoped_conductivity_over_relaxation_time_1e18_per_ohm_m_s": {"300 K": 2.3e-05, "600 K": 0.015, "900 K": 0.18}, "undoped_conductivity_over_relaxation_time_by_axis_1e18_per_ohm_m_s": {"best conducting": {"300 K": 3.5e-05, "600 K": 0.022, "900 K": 0.25}, "second": {"300 K": 2.2e-05, "600 K": 0.015, "900 K": 0.18}, "third": {"300 K": 1.3e-05, "600 K": 0.0095, "900 K": 0.12}}, "undoped_carriers_of_each_sign_per_cm3": {"300 K": 70000000000000.0, "600 K": 5.9e+16, "900 K": 8.5e+17}, "fermi_level_below_the_valence_band_top_eV": {"300 K": [-0.03, 0.05, 0.19, null], "600 K": [-0.13, 0.0, 0.17, null], "900 K": [-0.23, -0.08, 0.14, null]}, "conductivity_mass_in_electron_masses": {"300 K": [0.22, 0.25, 0.36, null], "600 K": [0.29, 0.3, 0.37, null], "900 K": [0.34, 0.35, 0.39, null]}, "seebeck_mass_in_electron_masses": {"300 K": [0.27, 0.31, 0.51, null], "600 K": [0.38, 0.4, 0.55, null], "900 K": [0.49, 0.5, 0.61, null]}, "highest_power_factor_over_relaxation_time_1e10_W_per_m_K2_s": {"300 K": 4.4, "600 K": 17, "900 K": 36}, "doping_at_that_power_factor_per_cm3": {"300 K": 8e+20, "600 K": 9e+20, "900 K": 9e+20}, "seebeck_coefficient_at_that_power_factor_microvolt_per_K": {"300 K": 31, "600 K": 58, "900 K": 82}, "with_a_coefficient_of_at_least_100_microvolt_per_K": {"highest_power_factor_over_relaxation_time_1e10_W_per_m_K2_s": {"300 K": 3.1, "600 K": 15, "900 K": 35}, "doping_at_that_power_factor_per_cm3": {"300 K": 3e+19, "600 K": 2e+20, "900 K": 6e+20}, "seebeck_coefficient_at_that_power_factor_microvolt_per_K": {"300 K": 101, "600 K": 101, "900 K": 101}}, "gap_of_these_bands_eV": 0.55}, "structure": {"cell": {"a": 13.663, "b": 6.126, "c": 6.108, "beta": 116.38}, "sites": [["Zn", "4c", 0.1148, 0, 0.8399], ["Sn", "4c", 0.1212, 0.4611, 0.3856], ["Sb", "2a", 0, 0.7525, 0], ["Sb", "4c", 0.2494, 0.7282, 0.7824], ["P", "2b", 0, 0.2131, 0.5]], "relaxed_in": "r²SCAN+rVV10", "starting_structure": "a calculated one from the Open Quantum Materials Database"}, "ground_state": {"method": "r²SCAN+rVV10", "program": "dft", "energy_above_hull_meV_per_atom": 21, "magnetic_order": "none"}, "notes_on_the_results": {"notes": ["The bands are r²SCAN's, corrected by a fit to HSE06's own levels at 45 k-points. Near the edges the fit misses a point that is left out of it by about 7 meV, on average.", "The bands have a gap of 0.55 eV, against a gap of 0.21 eV in r²SCAN with spin–orbit coupling. HSE06 was made self-consistent on a thin k-mesh, which can widen a narrow gap by about 0.05 eV.", "Within 0.3 eV of their top, the valence bands have maxima at Γ (one valley).", "The sums count the calculated bands' states within 1.2 eV of the band edges, with BoltzTraP2's limit on the Fermi function's argument (fd._FD_XMAX) set to 60. For the second set, our script finds the mean squared velocity at each energy in bins of 0.005 meV, on up to eight randomly shifted k-meshes.", "BoltzTraP2 interpolated the bands from 649 k-points that symmetry leaves distinct, and misses further points near the edges by about 2 meV. As a check, the sums were repeated with those further points in the interpolation, with other random shifts. That changes the given tables of Seebeck coefficients and conductivities by 6% or less, with a coefficient's size taken as at least 86 μV/K and at most 500.", "The undoped crystal's own electrons and holes change the coefficient by 10 μV/K or more up to 10¹⁹ per cm³ at 900 K, and the second set's often at heavier doping and lower temperature too. Those values hang on the gap, and on giving electrons and holes the same relaxation time.", "The undoped values hang on the gap, and the coefficient above all on the assumption that electrons and holes have the same relaxation time. At 300 and 600 K they hold only for a perfect crystal, since a real one's defects can outnumber so few carriers.", "A null Seebeck coefficient at one doping is where the Fermi level would lie over 0.5 eV beyond the gap, which wasn't calculated.", "The highest power factor is sought among the dopings of 10¹⁷ to 10²¹ per cm³ that give the coefficient the carriers' own sign, and leave the Fermi level within 0.5 eV of the gap. At 600 and 900 K it is still rising at one of those limits. At 300, 600 and 900 K its coefficient is under 100 μV/K in size, so the carriers' own conduction of heat would leave a poor thermoelectric.", "The remaining notes are on the crystal's structure and ground state.", "In r²SCAN+rVV10, a gap as narrow as this crystal's is often half the real one, or less."]}, "run_times": {"this_property": ["r²SCAN single point, 2 runs (8 atoms): 11 s (36 k-points) and 37 s (200 k-points) on 4 vCPUs (Intel Xeon).", "r²SCAN single point with band energies, 3 runs (8 atoms, 96 k-points): from 8 s (bands at 5 k-points) to 37 s (bands at 185 k-points) on 4 vCPUs (Intel Xeon 6975P-C), summing to 60 s.", "r²SCAN+SOC single point with band energies, 11 runs (8 atoms, 75 k-points): from 10 s (bands at 5 k-points) to 54 s (bands at 133 k-points) on 16 vCPUs (AMD EPYC), summing to 5.5 min.", "Gaussian-process model of a hybrid's correction to the bands, 3 runs: 3 to 4 s each on 4 vCPUs (AMD EPYC), summing to 11 s.", "HSE06+SOC single point with band energies, 2 runs (8 atoms, 16 k-points, light settings): 2.4 min (bands at 17 k-points) and 2.9 min (bands at 21 k-points) on 16 vCPUs (AMD EPYC).", "BoltzTraP2, band interpolation and Boltzmann transport, 2 runs (8 atoms, 14 bands): 1.7 min (649 irreducible k-points) and 1.7 min (685 irreducible k-points) on 4 vCPUs (Intel Xeon).", "BoltzTraP2, band interpolation and search for valleys (8 atoms, 14 bands, 649 irreducible k-points): 24 s on 4 vCPUs (AMD EPYC).", "Together these used 3.3 vCPU-hours."]}}